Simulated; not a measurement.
{"formula": "BaTiF6", "space_group": "R-3m", "property": "electric field gradients and quadrupole couplings", "method": {"name": "r²SCAN", "program": "dft", "known_error": "In our tests on 74 crystals, 83 quadrupole couplings of various elements lay typically 10% from the measured ones, and within 25% four times in five, though small ones can be far off."}, "notes": ["The gradients are for atoms at rest. Vzz is the tensor's principal value of largest size. A coupling is the size of eQVzz/h, for the isotope's tabulated quadrupole moment Q (Stone, IAEA, INDC(NDS)-0833, 2021).", "The remaining notes are on the crystal's structure and ground state.", "The gap of a halide in r²SCAN is typically 25 to 35% too narrow, by our tests."], "values": {"sites": {"Ba": {"Vzz_1e21_V_per_m2": 5.65, "asymmetry": 0.0, "isotope": "137Ba", "quadrupole_coupling_size_MHz": 32.2, "highest_NQR_line_MHz": 16.1}, "Ti": {"Vzz_1e21_V_per_m2": -1.5, "asymmetry": 0.0, "Vzz_axis": "along c", "isotope": "49Ti", "quadrupole_coupling_size_MHz": 8.93, "highest_NQR_line_MHz": 1.91}, "F": {"Vzz_1e21_V_per_m2": 4.64, "asymmetry": 0.67}}}, "structure": {"cell": {"a": 7.407, "c": 7.223}, "sites": [["Ba", "3a", 0, 0, 0], ["Ti", "3b", 0, 0, 0.5], ["F", "18h", 0.1163, 0.8837, 0.6562]], "relaxed_in": "r²SCAN", "starting_structure": "a calculated one from the Materials Project"}, "ground_state": {"method": "r²SCAN", "program": "dft", "energy_above_hull_meV_per_atom": 0, "magnetic_order": "none"}, "run_times": {"this_property": ["r²SCAN single point with electric field gradients (8 atoms, 320 k-points): 4 s on 4 vCPUs (AMD EPYC)."]}}